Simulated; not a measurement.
{"material": "amorphous In₈₇Zn₇Sn₆ oxide", "family": "amorphous oxide semiconductors", "design": {"base": "In", "second": "Zn", "second_percent": 7, "third": "Sn", "third_percent": 6, "fourth": null, "fourth_percent": 0}, "nominal_atomic_percent": {"In": 34.87, "O": 59.92, "Sn": 2.4, "Zn": 2.81}, "method": "One cell of this glass, which learned potentials quenched from the melt and DFT then relaxed. One cell's values scatter about the glass's. Springs kept the hot anions from pairing. So fast a quench leaves more disorder than a real glass has, and the composition may really crystallise or unmix. VASP then calculated the cells in r²SCAN+rVV10 at one k-point, without spin. A cell counts as relaxed if no force is over 0.15 eV/Å. A learned potential proposes how the ions follow a strain or a field, and directions in which it slides are pinned. That can leave one cell's modulus a fifth too high. The moduli are Voigt's averages, an upper bound. Neighbours are counted within 1.32 times the cation's usual distance to its three nearest anions, and their means are over the cations. The mean bond length averages each kind of bond's median. The formation energy is from the elements' crystals and molecules, whose runs had their own cutoff and k-meshes, with no correction. The electrons' responses are plain r²SCAN's. ε∞ is from our DFT code, by perturbation theory on a 3×3×3 mesh, with the cells as VASP had relaxed them. The ions' part of κ is VASP's, with Born charges from a finite field at one k-point. The spectrum is VASP's, of independent electrons on a 3×3×3 mesh, with the empty bands raised by HSE06's shift. Tauc's line is fitted where α is 30,000 to 200,000 per cm, and no gap is given where it ends well below the cells' lowest transitions. The index is at 633 nm, from our DFT code's ε∞, with that spectrum's dispersion.", "check_against_measurements": {"summary": "Against measurements on dense films and bulk glasses of oxides and oxynitrides, this method's mean error, and its root-mean-square error in a change, were: density 1% low and 5% (45 cases); Young's modulus 18% low and 21% (29 cases); index 1% high and 3% (34 cases); dielectric constant κ 3% low and 37% (76 cases); Tauc gap 13% low and 23% (31 cases, and 1 with no value). Over amorphous materials of all sorts, they were 1% high and 2% for 50 bond lengths, and 1% high and 13% for 53 coordination numbers. No formation energy or thermal conductivity was compared. Those cases had ε∞ from VASP's finite field at one k-point, so the index and κ with our DFT code's ε∞ haven't been compared with measurements.", "properties": {"density": {"bar": "met", "least_change_taken_as_resolved": "12%"}, "Young's modulus": {"bar": "missed, with an error in a change of 21% (23% among films), against a bar of 11% and 64% for predicting no change", "least_change_taken_as_resolved": "26%"}, "refractive index": {"bar": "missed, with an error in a change of 4.1% among films, against a bar of 3.5% and 19% for predicting no change", "least_change_taken_as_resolved": "7%"}, "dielectric constant κ": {"bar": "missed, with an error in a change of 37% (45% among films), against a bar of 15% and 90% for predicting no change", "least_change_taken_as_resolved": "57%"}, "mean bond length": {"bar": "missed, with an error in a change of 2.7% among films, against a bar of 2% and 22% for predicting no change", "least_change_taken_as_resolved": "4%"}, "mean coordination number": {"bar": "missed, with an error in a change of 13% (15% among films), against a bar of 10% and 69% for predicting no change", "least_change_taken_as_resolved": "17%"}}}, "atoms_in_the_cell": {"In": 34, "O": 58, "Sn": 2, "Zn": 3}, "density_g_per_cm3": 6.728, "youngs_modulus_gpa": 109.911, "mean_coordination": 5.564, "mean_bond_length_angstrom": 2.146, "formation_energy_ev_per_atom": -1.749, "static_dielectric_constant": 15.693, "refractive_index": 2.219, "bulk_modulus_gpa": 112.15, "shear_modulus_gpa": 41.114, "electronic_dielectric_constant": 4.532, "hse06_gap_between_levels_at_gamma_ev": 1.944, "failures": [], "structure_from_the_learned_potential": {"cubic_cell_side_angstrom": 10.948, "positions_angstrom": {"In": [[4.859, 6.597, 2.348], [7.782, 8.709, 2.333], [0.793, 3.051, 5.595], [0.152, 4.834, 0.361], [5.847, 3.559, 3.158], [8.091, 0.142, 8.91], [9.755, 3.125, 2.834], [10.356, 10.903, 0.191], [3.853, 7.335, 9.742], [4.284, 3.995, 0.038], [1.327, 7.273, 6.978], [8.413, 8.004, 8.467], [1.919, 4.684, 8.668], [7.932, 5.883, 0.243], [5.958, 4.557, 8.419], [2.213, 7.707, 4.066], [1.944, 1.664, 1.064], [4.774, 10.147, 3.826], [3.719, 4.624, 5.695], [7.692, 2.463, 0.323], [2.953, 1.738, 8.977], [10.764, 10.739, 3.705], [8.614, 2.282, 5.829], [5.179, 0.429, 0.82], [10.659, 2.204, 8.65], [2.55, 10.242, 6.489], [7.486, 10.034, 5.671], [5.311, 10.062, 8.901], [10.773, 7.85, 1.635], [0.304, 8.154, 9.534], [6.921, 5.001, 5.43], [9.277, 5.087, 7.85], [5.236, 1.56, 6.415], [2.04, 4.604, 2.929]], "O": [[10.865, 4.571, 4.095], [9.037, 4.225, 0.999], [7.161, 9.257, 9.474], [2.145, 4.029, 10.583], [10.294, 6.968, 8.002], [6.677, 7.219, 1.251], [10.7, 4.277, 9.279], [4.147, 4.45, 2.02], [1.098, 1.188, 10.069], [3.739, 0.176, 7.955], [1.961, 5.243, 6.689], [0.751, 10.625, 5.54], [2.502, 3.293, 4.535], [0.408, 7.369, 5.096], [8.834, 1.514, 1.861], [8.723, 10.062, 3.87], [6.216, 5.581, 3.544], [1.569, 2.59, 7.641], [6.508, 0.136, 7.4], [3.788, 1.929, 10.925], [8.025, 3.595, 4.147], [9.421, 0.928, 7.369], [8.601, 6.108, 5.969], [3.291, 5.963, 4.011], [6.152, 2.05, 1.882], [6.483, 0.909, 10.206], [6.292, 10.265, 2.375], [0.975, 6.1, 1.908], [9.39, 9.372, 1.244], [5.322, 3.342, 5.166], [1.137, 9.085, 0.216], [8.862, 9.093, 6.783], [7.71, 6.05, 9.013], [9.165, 7.109, 2.914], [3.024, 8.242, 5.908], [4.255, 5.31, 9.358], [0.801, 3.273, 1.826], [10.004, 6.753, 10.878], [4.487, 2.968, 7.859], [4.181, 9.71, 10.716], [9.86, 9.766, 9.343], [3.947, 0.36, 5.253], [7.037, 1.06, 4.98], [1.909, 6.82, 9.054], [3.483, 7.234, 0.794], [1.151, 9.224, 7.804], [0.486, 0.48, 1.88], [3.925, 8.476, 2.955], [9.223, 1.535, 10.078], [1.241, 8.994, 2.814], [4.744, 8.216, 8.171], [3.4, 0.088, 2.034], [6.463, 4.116, 10.593], [5.932, 8.814, 5.055], [10.108, 3.493, 6.777], [10.317, 1.828, 4.475], [7.493, 3.783, 7.208], [5.305, 5.787, 6.585]], "Sn": [[9.882, 6.234, 4.498], [2.837, 9.184, 1.287]], "Zn": [[10.485, 10.14, 7.047], [7.573, 0.758, 3.067], [4.934, 7.722, 6.322]]}}, "structure_relaxed_by_dft": {"cubic_cell_side_angstrom": 10.913, "positions_angstrom": {"In": [[4.815, 6.547, 2.352], [7.735, 8.659, 2.32], [0.842, 2.43, 5.611], [0.176, 4.859, 0.387], [5.824, 3.541, 3.125], [8.134, 0.06, 8.84], [9.688, 3.138, 2.785], [10.208, 0.111, 0.312], [3.757, 7.358, 9.711], [4.238, 4.052, 0.064], [1.327, 7.276, 6.992], [8.263, 7.757, 7.966], [1.918, 4.701, 8.66], [7.914, 5.907, 0.184], [5.934, 4.56, 8.387], [2.168, 7.601, 4.038], [1.962, 1.676, 1.104], [4.764, 10.091, 3.839], [3.668, 4.52, 5.751], [7.638, 2.477, 0.267], [2.97, 1.736, 9.004], [10.771, 10.661, 3.74], [8.57, 2.307, 5.787], [5.161, 0.419, 0.842], [10.655, 2.191, 8.652], [2.623, 10.216, 6.532], [7.496, 10.054, 5.612], [5.367, 10.014, 8.894], [10.729, 7.855, 1.665], [0.154, 8.187, 9.53], [6.863, 4.987, 5.4], [9.305, 4.963, 7.8], [5.262, 1.571, 6.407], [1.927, 4.554, 3.06]], "O": [[10.761, 4.559, 4.037], [8.985, 4.232, 0.971], [7.235, 9.053, 9.157], [2.127, 4.028, 10.571], [10.237, 6.921, 7.959], [6.635, 7.186, 1.217], [10.686, 4.259, 9.263], [4.1, 4.39, 2.064], [1.1, 1.224, 10.098], [3.808, 0.213, 7.975], [2.036, 5.318, 6.734], [0.901, 0.145, 5.617], [2.425, 3.199, 4.594], [0.371, 7.348, 5.121], [8.846, 1.473, 1.731], [8.726, 10.025, 3.821], [6.204, 5.578, 3.511], [1.609, 2.549, 7.656], [6.54, 0.151, 7.349], [3.813, 1.95, 0.019], [7.98, 3.612, 4.101], [9.41, 0.958, 7.301], [8.509, 6.157, 6.01], [3.275, 5.879, 4.062], [6.187, 2.024, 1.857], [6.486, 0.729, 10.168], [6.272, 10.214, 2.378], [1.011, 6.133, 1.976], [9.311, 9.329, 1.175], [5.291, 3.326, 5.13], [1.142, 8.987, 0.269], [8.971, 9.132, 6.634], [7.676, 5.933, 8.912], [9.113, 7.118, 2.943], [2.987, 8.253, 5.845], [4.218, 5.343, 9.324], [0.775, 3.275, 1.819], [9.972, 6.723, 10.871], [4.467, 3.005, 7.811], [4.174, 9.66, 10.697], [9.964, 9.967, 9.354], [3.973, 0.358, 5.263], [7.004, 1.081, 4.901], [1.802, 6.844, 9.095], [3.479, 7.184, 0.811], [1.151, 9.236, 7.751], [0.528, 0.483, 1.93], [3.888, 8.425, 2.974], [9.12, 1.622, 9.963], [1.178, 9.012, 2.926], [4.588, 8.264, 8.113], [3.396, 0.082, 2.065], [6.404, 4.1, 10.539], [5.954, 8.769, 5.062], [10.178, 3.437, 6.673], [10.147, 1.75, 4.359], [7.479, 3.727, 7.146], [5.294, 5.768, 6.585]], "Sn": [[9.821, 6.201, 4.513], [2.833, 9.143, 1.303]], "Zn": [[10.519, 10.23, 7.11], [7.604, 0.744, 3.008], [4.879, 7.682, 6.295]]}}, "run_times": ["r²SCAN response to a field in our DFT code, 4 runs (97 to 98 atoms): 30 to 32 s each on one H100."]}